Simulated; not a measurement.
{"formula": "V2Pd8As", "space_group": "Immm", "property": "magnetic ground state among collinear orders", "method": {"name": "r²SCAN", "program": "dft", "known_error": "On metals of V to Ni other than oxides and halides in our tests, it told rightly whether a magnet has a net moment or is an antiferromagnet in 82 of 96, made strong magnets' net moments 14% too large on average, and gave moments to 13 of 22 that have no magnetic order. Its competing phases and elements may have used any of our builds. Put on one zero, their energies agreed within 0.13 meV per atom in nine of ten, but about one magnetic run in fifty ended in another state."}, "notes": ["The moments are spins alone, and a site's is that within a sphere whose radius is about 0.4 of its atom's shortest bond.", "A label such as Pd2 counts that element's sites, in the structure's order.", "Plain r²SCAN's moments in the antiferromagnetic metals that we tested were about right where the measured ones are large, but 1 to 2 μB too high where those are about 2 μB or less. Plain r²SCAN also gives moments, small or large, to many metals that have no magnetic order."], "caution": "Some of these results are doubtful; see the notes after them.", "structure": {"cell": {"a": 4.468, "b": 5.592, "c": 13.424}, "sites": [["V", "4i", 0, 0, 0.1901], ["Pd", "4g", 0, 0.2444, 0], ["Pd", "4j", 0.5, 0, 0.3127], ["Pd", "8l", 0, 0.2624, 0.3615], ["As", "2c", 0.5, 0.5, 0]], "relaxed_in": "r²SCAN", "starting_structure": "a calculated one from the Alexandria database"}, "values": {"magnetic_order": "antiferromagnetic", "kind_of_order_is_decided_in_this_method": true, "net_moment_μB_per_formula_unit": 0.0, "site_moments_μB": {"V": [1.81, -1.81], "Pd2": [0.04, -0.04], "Pd1": [0.05, -0.05]}, "list_of_orders": [{"order": "spins opposed in half of the V–V pairs at 3.92 Å, all at 5.15 Å and none at 5.62 Å", "energy_meV_per_magnetic_atom": -52}, {"order": "the ground state's order (spins opposed in all of the V–V pairs at 3.92 Å, none at 5.15 Å and none at 5.62 Å)", "energy_meV_per_magnetic_atom": -51}, {"order": "spins opposed in half of the V–V pairs at 3.92 Å, none at 5.15 Å and none at 5.62 Å", "energy_meV_per_magnetic_atom": -48}, {"order": "spins opposed in all of the V–V pairs at 3.92 Å, all at 5.15 Å and none at 5.62 Å", "energy_meV_per_magnetic_atom": -40}, {"order": "parallel spins", "energy_meV_per_magnetic_atom": 0}]}, "ground_state": {"method": "r²SCAN", "program": "dft", "energy_above_hull_meV_per_atom": 58}, "notes_on_the_results": {"notes": ["By their coarse meshes of k-points, the list's energies can be several meV off.", "The crystal's relaxation moved far from the starting structure.", "The crystal's relaxation began in space group C2/m with 11 atoms in the primitive cell, and ended within 0.03 Å of the higher symmetry of space group Immm.", "Spins are opposed in all of the V–V pairs at 3.92 Å and in none at 4.47 Å. The spins form alternating (010) layers, 2.8 Å apart.", "This is the lowest state found from 16 collinear starts. The list's distances and energies, per V, are from rougher runs with fewer k-points, on the structure relaxed from parallel spins. With the two compared states relaxed and with the full k-points, this state lies 55 meV per V below parallel spins. The order that is lowest in the list has no final run to set against this one, so the pattern of the opposed spins is in doubt. The list leaves out further states, from −27 up.", "By our own fit to the orders' energies, the couplings compete. So a non-collinear order, which this search leaves out, may be lower."]}}